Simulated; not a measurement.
{"formula": "La2ScVO6", "space_group": "P2_1/c", "property": "band gap and magnetic moments under pressure", "method": {"name": "r²SCAN+U (U = 1 eV on V), from cells of slightly less and more volume with the shape and atoms relaxed, at 0 K", "program": "dft", "known_error": "In our tests of r²SCAN on nine mostly stiff crystals without moments, the gap's dE/d ln V was on average 1.0 eV from the measured one and its dE/dP 7 meV per GPa, though a soft crystal's error per GPa can be many times that, and those tests say nothing of a magnet's slopes."}, "notes": ["The remaining notes are on the crystal's structure and ground state.", "In our tests on oxides, the gap in r²SCAN with a U missed measured ones by 0.5 eV on average, and was about as often too wide as too narrow.", "r²SCAN+U can choose the wrong magnetic order, or give one to a crystal that really has none."], "values": {"gap_slope_with_pressure_meV_per_GPa": -9.7, "gap_slope_with_log_volume_eV": 1.66, "least_direct_gap_slope_with_log_volume_eV": 1.15, "log_moment_slope_with_log_volume": 0.27, "hydrostatic_bulk_modulus_GPa": 170}, "structure": {"cell": {"a": 5.589, "b": 5.654, "c": 9.8, "beta": 124.58}, "sites": [["La", "4e", 0.2582, 0.0412, 0.7506], ["Sc", "2a", 0, 0, 0], ["V", "2d", 0.5, 0, 0.5], ["O", "4e", 0.1644, 0.0233, 0.2508], ["O", "4e", 0.2592, 0.7026, 0.0451], ["O", "4e", 0.3437, 0.2131, 0.0451]], "relaxed_in": "r²SCAN+U (U = 1 eV on V)", "starting_structure": "a calculated one from the Alexandria database"}, "ground_state": {"method": "r²SCAN+U", "program": "dft", "energy_above_hull_meV_per_atom": 5, "band_gap_eV": 1.35, "magnetic_order": "antiferromagnetic"}, "notes_on_the_results": {"notes": ["With 2% less and more volume (steps of 0.02 in ln V), and the shape and atoms relaxed, in the same magnetic order, the pressure changes by +3.55 and −3.25 GPa, which is a bulk modulus of 170 GPa. Each 1% of volume changes a by 0.26%, b by 0.38% and c by 0.31%, and the angles too.", "The r²SCAN+U gap changes by −34 meV when squeezed and by +33 meV when stretched, so dE/d ln V is 1.66 eV and dE/dP is −9.7 meV per GPa.", "The least direct gap changes by −24 meV when squeezed and by +23 meV when stretched, so its dE/d ln V is 1.15 eV and its dE/dP is −6.8 meV per GPa.", "The integral of the spin density's size, which is 0.21 μB per atom, changes by −0.55% when squeezed and by +0.54% when stretched, so d ln m/d ln V is 0.27."]}, "run_times": {"this_property": ["r²SCAN+U relaxation in a fixed cell, 9 runs (20 atoms, 150 k-points, spin-polarised): from 86 s (4 steps) to 3.2 min (5 steps) on 16 vCPUs (AMD EPYC), summing to 21 min.", "r²SCAN+U single point with band energies, 3 runs (20 atoms, 150 k-points, spin-polarised): from 41 s to 73 s (both of those: bands at 83 k-points) on 16 vCPUs (AMD EPYC), summing to 2.8 min.", "Together these used 6.2 vCPU-hours."]}}